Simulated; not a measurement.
{"formula": "Ni3CuGe2", "space_group": "Imma", "property": "relaxed structure and formation energy", "method": {"name": "r²SCAN", "program": "dft", "known_error": "On alloys and other crystals with few anions or none in our tests, it missed measured formation enthalpies by 0.05 eV per atom and volumes by 1.5% on average. Its competing phases and elements may have used any of our builds. Put on one zero, their energies agreed within 0.13 meV per atom in nine of ten, but about one magnetic run in fifty ended in another state."}, "notes": ["A learned potential took the relaxation's first steps, and DFT finished it. No distortion of lower symmetry was looked for, except any that an order of spins or orbitals brings, so the crystal may be unstable against one.", "The hull is built from a list of measured and predicted phases of these elements, in the same method. Most of those were relaxed by a learned potential and then loosely by DFT, which in a few left the potential's cell as it was.", "In our tests the cohesive energies of 22 transition metals missed by 0.4 eV per atom on average, and a compound carries its elements' errors in proportion.", "The states at the Fermi level are averaged over about 0.1 eV.", "A label such as Ni1 counts that element's sites, in the structure's order.", "The formation energy is relative to ferromagnetic fcc Ni, fcc Cu and diamond Ge.", "Our list of phases has no other structure of this formula, so none was compared."], "values": {"formation_energy_eV_per_atom": -0.114, "energy_above_hull_meV_per_atom": 111, "cohesive_energy_eV_per_atom": 4.38, "band_gap_eV": 0.0, "states_at_fermi_level_per_eV_per_atom": 0.45, "unenhanced_sommerfeld_coefficient_mJ_per_K2_per_mol_of_atoms": 1.06, "density_g_per_cm3": 8.97, "volume_Å3_per_atom": 11.87, "magnetic_order": "none", "dimensions_of_bonding": 3, "is_polar": false, "nearest_neighbours_Å": {"Ni–Ge": 2.35, "Cu–Cu": 2.53}, "neighbours": {"Ni1": "6 Ge (2 at 2.43 and 4 at 2.54 Å), 2 Cu at 2.61 Å and 4 Ni at 2.69 Å [distorted cuboctahedron]", "Ni2": "5 Ge (3 at 2.35, 1 at 2.47 and 1 at 2.59 Å), 3 Cu (1 at 2.62 and 2 at 2.69 Å) and 5 Ni (1 at 2.64, 2 at 2.69 and 2 at 2.86 Å)", "Cu": "2 Cu at 2.53 Å, 2 Ge at 2.58 Å and 8 Ni (2 at 2.61, 2 at 2.62 and 4 at 2.69 Å) [cuboctahedron]", "Ge1": "8 Ni (4 at 2.35, 2 at 2.43 and 2 at 2.47 Å) [cube]", "Ge2": "8 Ni (2 at 2.35, 4 at 2.54 and 2 at 2.59 Å) and 2 Cu at 2.58 Å"}, "shortest_distances_of_other_pairs_Å": {"Ge–Ge": 2.86}, "lowest_mixture_of_other_formulas": [{"formula": "Ni3Ge2", "space_group": "Pnma", "share_of_atoms": 0.833, "formation_energy_eV_per_atom": -0.271, "structure_is_by_analogy": true}, {"formula": "Cu", "share_of_atoms": 0.167}], "energy_above_that_mixture_meV_per_atom": 111}, "structure": {"cell": {"a": 3.895, "b": 6.331, "c": 11.551}, "sites": [["Ni", "4a", 0, 0, 0], ["Ni", "8h", 0, 0.0417, 0.3406], ["Cu", "4e", 0, 0.25, 0.8198], ["Ge", "4e", 0, 0.25, 0.1595], ["Ge", "4e", 0, 0.25, 0.5333]], "relaxed_in": "r²SCAN", "before_relaxation": {"source": "a calculated one from the Alexandria database", "space_group": "Imma", "cell": {"a": 3.928, "b": 6.435, "c": 11.705}, "sites": [["Ni", "4a", 0, 0, 0], ["Ni", "8h", 0, 0.0409, 0.3388], ["Cu", "4e", 0, 0.25, 0.8199], ["Ge", "4e", 0, 0.25, 0.1579], ["Ge", "4e", 0, 0.25, 0.5339]]}}, "notes_on_the_results": {"notes": ["No lower state came from starting with parallel spins."]}, "run_times": {"relaxation_and_ground_state": ["The learned potential PET-OMat, first guess at the structure, which DFT may not use (12 atoms): 8 s on 4 vCPUs (AMD EPYC).", "r²SCAN single point, 4 runs (12 atoms): from 12 s (243 k-points, light settings) to 26 s (243 k-points, spin-polarised, light settings) on 4 vCPUs (Intel Xeon), summing to 82 s.", "r²SCAN single point (12 atoms, 648 k-points): 8 s on 16 vCPUs (Intel Xeon).", "r²SCAN relaxation, 2 runs (12 atoms): 8 s (300 k-points, 6 steps) and 26 s (648 k-points, 7 steps) on 16 vCPUs (Intel Xeon).", "r²SCAN single point with band energies (12 atoms, 320 k-points, bands at 249 k-points): 23 s on 16 vCPUs (Intel Xeon).", "Together these used 23 vCPU-minutes."]}}